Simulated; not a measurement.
{"formula": "Hf2Fe3Al", "space_group": "P6_3/mmc", "property": "magnetic moments under pressure", "method": {"name": "r²SCAN, from cells of slightly less and more volume with the shape and atoms relaxed, at 0 K", "program": "dft", "known_error": "In our tests of r²SCAN on three strongly magnetic metals, the net moment's fall with pressure was within 12% of the measured one in two of them, but three times too small in YFe₂, and in 29 crystals whose d ln m/d ln V was 1 or more, another meta-GGA found no magnetic order in half, and typically differed by a factor of two in the rest."}, "notes": ["The values leave out spin–orbit coupling.", "The remaining notes are on the crystal's structure and ground state.", "r²SCAN can give a metal moments that are too large, or that the real one lacks, and can choose the wrong order."], "caution": "The crystal's structure or ground state is in some doubt; see the notes after the results.", "values": {"log_moment_slope_with_log_volume": 1.5, "hydrostatic_bulk_modulus_GPa": 143}, "structure": {"cell": {"a": 5.012, "c": 8.167}, "sites": [["Hf", "4f", "1/3", "2/3", 0.0644], ["Fe", "6h", 0.8281, 0.6562, 0.25], ["Al", "2a", 0, 0, 0]], "relaxed_in": "r²SCAN", "starting_structure": "a calculated one from the Alexandria database"}, "ground_state": {"method": "r²SCAN", "program": "dft", "energy_above_hull_meV_per_atom": 0, "magnetic_order": "antiferromagnetic"}, "notes_on_the_results": {"notes": ["With 2% less and more volume (steps of 0.02 in ln V), and the shape and atoms relaxed, in the same magnetic order, the pressure changes by +3.00 and −2.74 GPa, which is a bulk modulus of 143 GPa. Each 1% of volume changes a by 0.32% and c by 0.36%.", "The integral of the spin density's size, which is 1.44 μB per atom, changes by −2.99% when squeezed and by +3.01% when stretched, so d ln m/d ln V is 1.50.", "The remaining notes are on the crystal's structure and ground state.", "In its magnetic order, a distortion shifts atoms by up to 0.01 Å, which is averaged out in the structure that is given."]}, "run_times": {"this_property": ["r²SCAN relaxation in a fixed cell, 5 runs (24 atoms, 300 k-points, spin-polarised): from 33 s (2 steps) to 2.2 min (3 steps) on 16 vCPUs, summing to 6.0 min."]}}